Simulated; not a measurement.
{"title": "Electromigration: the electrons' wind on dissolved Co as it jumps into a vacancy of Nb", "method": "Plane-wave PAW DFT, at 570 eV with a Fermi–Dirac smearing of 0.1 eV and no spin–orbit coupling, in a cell of 64 sites at the cold lattice. r²SCAN relaxed this named jump's ends, from shaken starts, and its path, by a nudged elastic band of five images, and searched its start and top for lower electronic states. Other routes through the crystal weren't searched here. On a spline through that band, and with no further relaxation, 19 images (half of them by symmetry) gave self-consistent Hamiltonians on 5×5×5 k-points, which the program projected on s, p and d orbitals on 2×2×2. The highest energy is that of a parabola through the top three. The wind is from our own script, and not from that program. It sets each Hamiltonian into the infinite crystal, solves for the scattered waves at the Fermi level (broadened by 0.06 eV) to all orders, fills them as a current would with one relaxation time for all, in both spins, and sums their work on the atom and its yielding neighbours. Between images it interpolates the Hamiltonians by a cubic, and takes more points of that wherever the force peaks. PBEsol and RPBE take the same path, scaled to each one's own volume of the crystal, and start from the same spin state. In r²SCAN, PBEsol and RPBE we ran the images again and followed the atom's d shell. A search for lower states, which alone had fewer k-points, gave a further start at the first image and the middle one. Wherever an orbital's filling changed by over 0.2 between two images, or the shell's moment by over 0.5 μB, each one's state started a run at the other, and images were added between them unless both states lasted. The lowest state found is taken at each place, to within 2 meV. Each state has its own cubic, and a switch runs along a straight line between two Hamiltonians. This is a jump in the bulk, whereas atoms in a thin line mostly move along its boundaries and faces.", "our tests": "From cells of 64 sites to ones of 108 or 125, r²SCAN's K changed by 1 to 11% for the own atoms of Al, Cu and Mo, by 9 µΩ·cm (over half of a value near zero) for Rh's, and by 40% for Ni in NiAl. From about 100 sites to twice as many, it changed by 7% for that jump and by 4% for one of Al in CuAl2. Twice as many images changed it by 2% or less for Mn in Cu and Nb in Al3Nb, by 3 and 12 µΩ·cm (17% and nearly all, of values near zero) for Ir in IrAl and Rh in RhSi, and by 6 to 48% for Co in Cu, Rh, Ir, W and Co2Si, whose electronic state seems to switch on the way. A band of 11 images changed it by at most 5% in five crooked jumps, and twice the broadening raised Mo's by 11%. On unrelaxed jumps in PBEsol, a rough second route through the program's own linear response gave the force at the top within about 15% in Cu and Al and 35% in Mo. The single relaxation time is untested, and matters most where electrons and holes nearly cancel.", "lab check": "This method missed its lab check. Against 14 firmly measured effective charges times resistivities, nearly all in noble or simple metals, the main method had the wrong sign in 1 (sodium, whose cold cell distorted), and erred by a factor of 1.7 on average, with a wrong sign counted as tenfold. Against 14 less certain ones it had the wrong sign in 4, and the factor was 3.3. In transition metals its sign was wrong in 3 of 4. Most measurements include the direct force, and laboratories differ severalfold. We found none for Ru, Mo, Rh, Ir, W or a compound.", "host": {"formula": "Nb", "structure": "bcc", "space group": "Im-3m (229)", "a, b and c in r²SCAN, Å": [3.304, 3.304, 3.304]}, "jump": {"sites": "from the Nb site to another", "length, Å": 2.86, "in units of a, b and c": [0.5, 0.5, 0.5]}, "result": {"about": "K is the current's work over the whole jump, divided by the jump's length, the charge e and the current density. It's negative where the atom is pushed along the electrons' flow, towards the anode, and K over the metal's resistivity is the wind's part of this jump's effective charge Z*. The field's direct force isn't in it. An element's measured Z* combines all the jumps that carry it through the crystal, and a solute's also has the flow of vacancies around it.", "the wind's coefficient K, in µΩ·cm, for a current along the jump": {"r²SCAN": 75, "PBEsol": 67, "RPBE": 78}, "K with the Fermi level 0.05 eV lower and higher, in r²SCAN": [73, 77], "direction": "As calculated, with the current along the jump, the wind pushes it against the electrons' flow in each method, and their range is 15% of their mean. K's real sign may be the opposite, since this method often had the wrong sign against the few, uncertain measurements in transition metals. This record's doubts may reach the sign too.", "the size of its mean force at 10 MA/cm², in r²SCAN, eV/µm": 0.075, "the highest energy over the start, with no current, eV": {"r²SCAN": 1.07, "PBEsol": 1.19, "RPBE": 1.01}, "rates": {"about": "The common logarithm of (kT/h) exp(−E/kT), per second, for this jump once the vacancy is there, with the highest energy as E. The prefactor is assumed, so it may be a power of ten or two off. In our tests, larger cells changed such barriers by up to 7%, or by up to about 2.5 powers of ten at 105 °C.", "105 °C": {"r²SCAN": -1.4, "PBEsol": -3.0, "RPBE": -0.6}, "400 °C": {"r²SCAN": 5.1, "PBEsol": 4.2, "RPBE": 5.6}}}, "along the path, in r²SCAN": {"the atom's progress along the jump at each image, Å": [-0.11, 0.04, 0.19, 0.36, 0.54, 0.73, 0.91, 1.09, 1.26, 1.43, 1.59, 1.76, 1.94, 2.13, 2.31, 2.49, 2.66, 2.82, 2.97], "energy at each image, eV": [0.0, 0.06, 0.2, 0.43, 0.7, 0.92, 1.03, 1.06, 1.07, 1.07, 1.07, 1.06, 1.03, 0.92, 0.7, 0.43, 0.2, 0.06, 0.0], "K in each stretch between images, µΩ·cm": [-39, -13, 30, 106, 119, 86, 105, 99, 109, 108, 99, 105, 86, 119, 106, 30, -13, -38], "its nearest atoms in r²SCAN, Å": {"at the start": ["1 Nb at 2.71", "3 Nb at 2.75", "1 Nb at 2.81", "2 Nb at 2.82", "2 Nb at 3.24", "1 Nb at 3.25"], "at the top": ["5 Nb at 2.72", "1 Nb at 2.73"]}, "its moment at each image, μB": [1.5, 1.5, 1.6, 1.7, 1.7, 1.7, 1.7, 1.7, 1.7, 1.7, 1.7, 1.7, 1.7, 1.7, 1.7, 1.7, 1.6, 1.5, 1.5], "the whole defect's resistivity, µΩ·cm per at.%": {"by our script, with Ziman's formula, along the jump": {"at the start": 7.98, "at the middle image": 9.26}, "at the start, as a mean over directions": {"by that formula": 7.88, "by the program's own solver, in r²SCAN": 7.82}}}, "the states of the atom's d shell": {"our tests": "Our tests above were made without following the states. With that, about 30% more images changed r²SCAN's K by at most 2 µΩ·cm (4%) for Co in Cu, Rh, Ir and W. A state that no start or search reaches would still be missed.", "r²SCAN": {"self-consistent runs": 27, "switches in the path's first half": [{"the atom's progress, Å": 0.44, "made": "across a short stretch, at one end of which we found both states", "largest change in one orbital's filling (or 0.4 of that in the moment, if more)": 0.27, "its share of K, with its mirror image's, µΩ·cm": 3}, {"the atom's progress, Å": 0.85, "made": "across a short stretch, at one end of which we found both states", "largest change in one orbital's filling (or 0.4 of that in the moment, if more)": 0.37, "its share of K, with its mirror image's, µΩ·cm": -2}]}, "PBEsol": {"self-consistent runs": 15, "switches in the path's first half": "none"}, "RPBE": {"self-consistent runs": 12, "switches in the path's first half": "none"}}, "doubts": ["Some of these results are doubtful; see the notes after them."], "series": ["The electrons' wind on dissolved Co in conductors for wiring", "The electrons' wind on atoms that jump 2.86 Å into a vacancy of Nb"], "structures, in r²SCAN": {"crystal": {"primitive vectors, Å": [[-1.6522, 1.6522, 1.6522], [1.6522, -1.6522, 1.6522], [1.6522, 1.6522, -1.6522]], "atoms, Å": ["Nb 0 0 0"], "supercell, in primitive vectors": [[4, 0, 0], [0, 4, 0], [0, 0, 4]]}, "the jump's two sites, Å": [[0.0, 0.0, 0.0], [1.6522, 1.6522, 1.6522]], "the atom and its nearest at the start, from its first site": ["Co -0.063 -0.066 -0.063", "Nb -1.628 -1.628 -1.626", "Nb 1.598 -1.614 -1.616", "Nb -1.616 -1.616 1.6", "Nb -1.615 1.595 -1.618", "Nb 1.582 -1.646 1.584", "Nb -1.648 1.582 1.582", "Nb 1.584 1.584 -1.65", "Nb 3.165 0.12 0.123", "Nb 0.117 3.168 0.119", "Nb 0.117 0.117 3.173", "Nb -0.01 -3.316 -0.012", "Nb -3.315 -0.013 -0.015", "Nb -0.013 -0.014 -3.32", "Nb -3.305 -3.306 -0.018", "Nb -0.02 -3.307 -3.305", "Nb -3.308 -0.021 -3.307"], "the atom and its nearest at the top, from its first site": ["Co 0.826 0.826 0.826", "Nb 1.593 -1.668 1.593", "Nb 3.323 0.062 0.062", "Nb -1.67 1.59 1.59", "Nb 0.059 3.32 0.059", "Nb 1.593 1.592 -1.674", "Nb 0.06 0.06 3.326", "Nb 1.592 -1.549 -1.548", "Nb 0.06 3.201 3.2", "Nb -1.552 1.59 -1.552", "Nb 3.204 0.063 3.204", "Nb -1.552 -1.552 1.592", "Nb 3.204 3.204 0.06", "Nb 3.238 3.238 3.232", "Nb -1.586 -1.585 -1.58", "Nb 0.011 -3.35 0.01", "Nb 1.641 5.002 1.643", "Nb 1.644 1.644 5.003", "Nb 0.008 0.008 -3.351", "Nb -3.352 0.008 0.007", "Nb 5.004 1.644 1.645"]}, "notes_on_the_results": {"doubts": ["In r²SCAN the atom's d shell abruptly changes its filling, so K is rough. The straight line between two Hamiltonians is an assumption, and these runs can't say whether a real atom has such states. "]}, "run_times": ["r²SCAN relaxation of the perfect crystal (1 atoms): 4 s on 8 vCPUs (AMD EPYC).", "r²SCAN relaxations and nudged elastic band in the DFT code (63 atoms): 8,383 s on 16 vCPUs (Intel Xeon).", "r²SCAN single points along a jump, with their models in local orbitals, in the DFT code (63 atoms): 7,196 s on 16 vCPUs (AMD EPYC 9755).", "r²SCAN single points along a jump, with their models in local orbitals, in the DFT code (63 atoms): 1,063 s on one H100.", "PBEsol stresses of the perfect crystal, for its volume, in the DFT code (1 atoms): 7 s on 8 vCPUs (AMD EPYC).", "PBEsol single points along a jump, with their models in local orbitals, in the DFT code (63 atoms): 7,763 s on 16 vCPUs (Intel Xeon Platinum 8488C).", "PBEsol single points along a jump, with their models in local orbitals, in the DFT code (63 atoms): 495 s on one H100.", "RPBE stresses of the perfect crystal, for its volume, in the DFT code (1 atoms): 7 s on 8 vCPUs (AMD EPYC).", "RPBE single points along a jump, with their models in local orbitals, in the DFT code (63 atoms): 7,192 s on 16 vCPUs (AMD EPYC 9755).", "RPBE single points along a jump, with their models in local orbitals, in the DFT code (63 atoms): 370 s on one H100.", "r²SCAN residual resistivity in the DFT code (63 atoms): 786 s on 16 vCPUs (AMD EPYC 9755)."]}